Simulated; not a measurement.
{"formula": "Pd7Pt2Bi2", "space_group": "Imm2", "property": "optical response and colour of a metal", "method": {"name": "r²SCAN", "program": "dft", "known_error": "In our tests on 21 metals, its reflectance near 633 nm missed the measured one by 4 percentage points in the median, but by 19 to 28 in copper, TiN and AuAl₂, and in an earlier test by 38 in VN."}, "notes": ["The spectrum is that of independent particles, without local fields or spin–orbit coupling. The free electrons' damping isn't calculated, but taken as 0.1 eV. The transitions between bands are smeared by 0.1 eV, and their lifetimes, which would smooth peaks and dips, are left out.", "A reflectance is a flat surface's at normal incidence, and the colour is that of its mirror reflection in daylight. They and ε are means over polarisations. The film is free-standing and has that mean ε, and the sunlight is AM1.5G. The sphere is far smaller than the wavelength, and a value for a range is a mean over photon energy.", "The lowest plasmon is taken as the first energy at which ε₁ rises through zero with an ε₂ under 2, or under 5 if that zero is sharp."], "values": {"unscreened_plasma_energy_of_free_electrons_eV": 3.46, "least_unscreened_plasma_energy_over_polarisations_eV": 3.17, "polarisation_of_plasmon_and_onset": "along a", "lowest_plasmon_eV": null, "interband_onset_eV": null, "reflectance_percent": {"450 nm": 61, "550 nm": 64, "633 nm": 66, "650 nm": 67}, "permittivity_at_633_nm": {"ε1": -11, "ε2": 22}, "interband_ε2": {"0.5 eV": 114, "0.75 eV": 79, "1 eV": 56, "1.25 eV": 41, "1.5 eV": 34, "2 eV": 21, "3 eV": 11, "5 eV": 6.6}, "plasmonic_quality_−ε1/ε2_at_633_nm": 0.51, "colour_CIELAB": {"L*": 84, "a*": 1, "b*": 3, "C*": 3}, "sunlight_absorbed_by_an_opaque_piece_percent": 32, "daylight_through_a_10_nm_film_percent": 22, "width_of_hyperbolic_range_eV": 0.0, "absorption_of_a_small_sphere_in_water_um2_per_um3": {"400 to 700 nm": 16, "700 to 1350 nm": 3.6}, "mean_interband_ε2_from_800_to_2500_nm": 61}, "structure": {"cell": {"a": 4.084, "b": 11.652, "c": 8.004}, "sites": [["Pd", "2a", 0, 0, 0], ["Pd", "4d", 0, 0.1677, 0.2434], ["Pd", "4d", 0, 0.3391, 0.4931], ["Pd", "4d", 0, 0.3404, 0.9952], ["Pt", "2a", 0, 0, 0.4842], ["Pt", "2b", 0, 0.5, 0.7433], ["Bi", "4d", 0, 0.16, 0.7439]], "relaxed_in": "r²SCAN", "starting_structure": "a calculated one from the Alexandria database"}, "ground_state": {"method": "r²SCAN", "program": "dft", "energy_above_hull_meV_per_atom": 22, "magnetic_order": "none"}, "notes_on_the_results": {"notes": ["The free electrons' plasma energy is 3.46 eV (3.7 along a, 3.2 along b and 3.5 along c). The plasmon is given for light polarised along a, where the crystal conducts best. That polarisation's ε₁ first rises through zero at 7.30 eV, but with an ε₂ of 3.5 that is too damped to count as a plasmon. With such a loss a zero counts only if its width is under a fifth of its energy, and this one's width is more than that energy. That polarisation has no plasmon up to 24 eV.", "For light polarised along a, the ε₂ of the transitions between bands is already over 1 at 0.3 eV, the lowest energy that is looked at, so no onset is given.", "At 633 nm, depending on the polarisation, it reflects 66% along a, 65% along b and 68% along c, a contrast of 4 points by the unrounded values.", "The absorption of a small sphere of it in water has no strong, clear peak between 0.5 and 5 eV, but rises to 70 μm² per μm³ by 5 eV. The sphere's plasmon needs ε₁ near −3.5 and a small ε₂.", "From 7.31 eV to 8 eV, the highest that is looked at, ε₁ is negative for one polarisation and positive for another. But to count as hyperbolic it has to be larger in size than ε₂ in both, and no such range is 0.05 eV wide. Within that stretch it comes nearest at 7.99 eV, where ε is 0.09 + 3.2i along a, −0.08 + 2.9i along b and −0.45 + 3.2i along c."]}, "run_times": {"this_property": ["r²SCAN single point with independent-particle optics (11 atoms, 324 k-points, 162-point k-mesh for the optics, 199 bands, k·p interpolation between the k-points): 3.1 min on 4 vCPUs (Intel Xeon)."]}}